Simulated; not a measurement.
{"formula": "RbNa2CeCl6", "space_group": "R3", "property": "refractive index and optical absorption", "method": {"name": "r²SCAN+U by independent particles, moved to HSE06's gap, without excitons, local fields, phonons or spin–orbit coupling", "program": "dft", "known_error": "We have no test on magnets, and in our tests on 54 other crystals with direct gaps over 1.2 eV, it missed the refractive index measured below the gap by 3% on average."}, "notes": ["Spin–orbit coupling, which is left out, splits a partly filled f shell, and may change the gap and this spectrum markedly.", "The onsets share the error of HSE06's gap. We have no test on such magnets, and in our tests on 44 magnetic insulators of 3d metals HSE06 missed the measured gap by 0.7 eV on average.", "Coordinates of k are in the reciprocal axes of the conventional cell.", "The remaining notes are on the crystal's structure and ground state.", "In our tests on UO₂, CeO₂ and CeF₃, the gap in r²SCAN+U was about 1 to 3 eV too narrow (against the measured gaps in Chen and Kaltsoyannis, J. Phys. Chem. C 126, 11426, 2022; Lukens et al., Chemical Science, 2023; and Itoh et al., Journal of Luminescence, 2009).", "r²SCAN+U can choose the wrong magnetic order, or give one to a crystal that really has none."], "caution": "Some of these results are doubtful; see the notes after them.", "structure": {"cell": {"a": 7.28, "c": 19.563}, "sites": [["Rb", "3a", 0, 0, 0], ["Na", "3a", 0, 0, 0.2087], ["Na", "3a", 0, 0, 0.7211], ["Ce", "3a", 0, 0, 0.5229], ["Cl", "9b", -0.0033, 0.3222, 0.1244], ["Cl", "9b", 0.0949, 0.7415, 0.2847]], "relaxed_in": "r²SCAN+U (U = 1 eV on Ce)", "starting_structure": "a calculated one from the Alexandria database"}, "values": {"refractive_index_at_long_wavelengths": 1.55, "electronic_permittivity": 2.4, "refractive_index_at_589_nm": 1.56, "birefringence_at_long_wavelengths": 0.003, "birefringence_at_589_nm": 0.003, "abbe_number": 61, "onset_of_direct_absorption_at_1_per_μm_eV": 6.49, "onset_above_band_gap_eV": 1.62, "onset_of_direct_absorption_at_10_per_μm_eV": 7.77, "direct_absorption_at_589_nm_per_μm": 0, "efficiency_of_an_ideal_solar_cell_0.5_μm_thick_by_direct_absorption_percent": 0.0}, "ground_state": {"method": "r²SCAN+U", "program": "dft", "energy_above_hull_meV_per_atom": 40, "magnetic_order": "ferromagnetic", "kind_of_order_is_decided_in_this_method": false}, "notes_on_the_results": {"notes": ["Every transition is moved up by 2.71 eV, which makes the least direct gap 4.87 eV, as in HSE06. That is also its band gap.", "The transition across r²SCAN+U's least direct gap, at a point near k = (0.47, −0.32, 0.44), is forbidden or nearly so: its Kane energy 2|p|²/m is under 0.01 eV. No transition at that point up to 3.0 eV higher has a mean Kane energy of 1 eV.", "Direct absorption that is under 1 per μm, but can still matter in a thick piece, begins at the least direct gap of 4.87 eV.", "The polarisations' onsets lie close together: their spread, from where one reaches 1 per μm to where all do, is 0.01 eV.", "Up to 12 eV, the mean ε₂, smoothed by 0.1 eV, has peaks of 0.24 at 6.6 eV, 0.57 at 7.9 eV, 2.8 at 9.3 eV and 3.3 at 11.0 eV.", "The shift exceeds the gap that it corrects, so the strength of the absorption near the edge is uncertain. Where that absorption is strong, the index is uncertain too, even at long wavelengths. In a magnet one shift for all transitions is crude, and those within an ion's own shell, which colour many such crystals, are missing. r²SCAN+U misplaces the f levels of Ce, so the transitions from or to them are unreliable.", "The remaining notes are on the crystal's structure and ground state.", "The magnetic order is undecided, since the lowest states are too close to rank with confidence. The spins lie 7.3 Å or more apart and hardly couple, so they would be paramagnetic at all but the lowest temperatures."]}, "run_times": {"this_property": ["HSE06 single point with band energies (10 atoms, 3×3×3 k-mesh, bands at 7 k-points, spin-polarised): 3.7 min on 16 vCPUs (Intel Xeon).", "r²SCAN+U single point with independent-particle optics (10 atoms, 128 k-points, 65 empty bands, k·p interpolation between the k-points, spin-polarised): 25 min on 4 vCPUs (Intel Xeon).", "r²SCAN+U single point with independent-particle optics (10 atoms, 128 k-points, 1 k-point for the optics, 32 empty bands, spin-polarised): 47 s on 16 vCPUs (Intel Xeon).", "Together these used 2.9 vCPU-hours."]}}